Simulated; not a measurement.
{"formula": "C13H11NO", "space_group": "P-1", "property": "Bader charges", "method": {"name": "r²SCAN+rVV10, with Bader's analysis of the density", "program": "our DFT code", "known_error": "In our tests on over 100 crystals, our DFT code's and VASP's mean charges of an element differed by 0.01 e in the median, and by about 0.3 e at most, in perchlorates, where our DFT code's match a calculation with all the electrons."}, "notes": ["Sites are numbered by element in the order of the structure's list, and are given only where an element's atoms differ by 0.05 e or more.", "A Bader charge is not an oxidation state: in a salt it's usually smaller, and in an alloy it also counts how the atoms share the space.", "Our own script averages the atoms' charges, and gives any maximum of the density on a bond between two like atoms of a non-metal or metalloid to those atoms.", "The remaining notes are on the crystal's structure and ground state.", "In a crystal of molecules, the gap in r²SCAN+rVV10 was typically 35 to 45% narrower than by G₀W₀ in our tests."], "values": {"mean_charges_e": {"C": 0.11, "H": 0.1, "O": -1.24, "N": -1.32}, "charges_of_unlike_sites_e": {"C1": -0.05, "C2": -0.03, "C3": -0.04, "C4": 0.37, "C5": -0.04, "C6": -0.03, "C7": -0.05, "C8": -0.01, "C9": -0.04, "C10": -0.03, "C11": -0.04, "C12": 1.5, "C13": -0.05, "H1": 0.04, "H2": 0.47, "H3": 0.07, "H4": 0.07, "H5": 0.08, "H6": 0.04, "H7": 0.09, "H8": 0.06, "H9": 0.04, "H10": 0.05, "H11": 0.1}, "mean_basin_volumes_Å3": {"C": 10.3, "H": 5.7, "O": 18.0, "N": 13.7}}, "structure": {"cell": {"a": 5.334, "b": 7.477, "c": 12.247, "alpha": 72.1, "beta": 80.07, "gamma": 89.83}, "sites": [["C", "2i", 0.0257, 0.2223, 0.3883], ["C", "2i", 0.0769, 0.6814, 0.8049], ["C", "2i", 0.1354, 0.6916, 0.6882], ["C", "2i", 0.1463, 0.2441, 0.1532], ["C", "2i", 0.2085, 0.1801, 0.8145], ["C", "2i", 0.2171, 0.1833, 0.6998], ["C", "2i", 0.2472, 0.1479, 0.3461], ["C", "2i", 0.3099, 0.1586, 0.2293], ["C", "2i", 0.3736, 0.6476, 0.3562], ["C", "2i", 0.379, 0.6539, 0.2415], ["C", "2i", 0.4117, 0.2608, 0.8444], ["C", "2i", 0.4213, 0.2562, 0.9661], ["C", "2i", 0.425, 0.2702, 0.6143], ["H", "2i", 0.0218, 0.7885, 0.5202], ["H", "2i", 0.0331, 0.2707, 0.9973], ["H", "2i", 0.0453, 0.111, 0.8802], ["H", "2i", 0.0615, 0.1162, 0.678], ["H", "2i", 0.206, 0.6197, 0.8638], ["H", "2i", 0.2118, 0.578, 0.4226], ["H", "2i", 0.223, 0.5911, 0.2174], ["H", "2i", 0.308, 0.6309, 0.6581], ["H", "2i", 0.3736, 0.078, 0.4047], ["H", "2i", 0.4299, 0.2736, 0.5248], ["H", "2i", 0.4811, 0.0987, 0.1981], ["O", "2i", 0.374, 0.7409, 0.0006], ["N", "2i", 0.1902, 0.2512, 0.0354]], "relaxed_in": "r²SCAN+rVV10", "starting_structure": "a measured one from the Crystallography Open Database"}, "ground_state": {"method": "r²SCAN+rVV10", "program": "our DFT code", "energy_above_hull_meV_per_atom": 158, "magnetic_order": "none"}, "notes_on_the_results": {"notes": ["The remaining notes are on the crystal's structure and ground state.", "Its volume ends 8% smaller and its cell's b ends 6% shorter than in the measured structure from which it began. The calculation leaves out thermal and zero-point expansion."]}, "run_times": {"this_property": ["Our DFT code, r²SCAN+rVV10 single point with Bader charges (52 atoms, 96 k-points): 28 s on 16 vCPUs (AMD EPYC)."]}}